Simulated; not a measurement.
{"formula": "Cs2NaCrAs2", "space_group": "Ibam", "property": "relaxed structure and formation energy", "method": {"name": "r²SCAN+rVV10", "program": "dft"}, "notes": ["A learned potential took the relaxation's first steps, and DFT finished it. No distortion of lower symmetry was looked for, except any that an order of spins or orbitals brings, so the crystal may be unstable against one.", "The hull is built from a list of measured and predicted phases of these elements, in the same method. Most of those were relaxed by a learned potential and then loosely by DFT, which in a few left the potential's cell as it was.", "In our tests the cohesive energies of 22 transition metals missed by 0.4 eV per atom on average, and a compound carries its elements' errors in proportion.", "The states at the Fermi level are averaged over about 0.1 eV.", "Our list of phases has no other structure of this formula, so none was compared.", "r²SCAN puts the magnetic metals Cr, Fe and Co too low in energy beside many of their compounds, so one that has been made can seem unstable, most of all where that element is among its competing phases. In our tests, the formation energies of CoSb, Co₂P, Zr₂Co, HfCo₂, FeGe, FeSi and Cr₃Si lay about 0.1 to 0.2 eV per atom above measured ones, but those of Pt's alloys with Cr or Fe (CrPt₃, FePt, FePt₃ and Fe₃Pt) lay about as far below.", "r²SCAN+rVV10 can give a metal moments that are too large, or that the real one lacks, and can choose the wrong order."], "caution": "Some of these results are doubtful; see the notes after them.", "values": {"formation_energy_eV_per_atom": -0.54, "energy_above_hull_meV_per_atom": 0, "cohesive_energy_eV_per_atom": 2.63, "band_gap_eV": 0.0, "states_at_fermi_level_per_eV_per_atom": 0.27, "unenhanced_sommerfeld_coefficient_mJ_per_K2_per_mol_of_atoms": 0.63, "density_g_per_cm3": 4.46, "volume_Å3_per_atom": 30.42, "magnetic_order": "ferromagnetic", "kind_of_order_is_decided_in_this_method": false, "net_moment_μB_per_formula_unit": 3.0, "dimensions_of_bonding": 3, "is_polar": false, "nearest_neighbours_Å": {"Cr–As": 2.52, "Na–As": 2.97, "Cs–As": 3.61}, "neighbours": {"Cs": "5 As at 3.61 to 3.89 Å, 2 Na at 3.64 Å and 2 Cr at 3.85 Å [1 more As at 4.28 Å]", "Na": "4 As at 2.97 Å [NaAs₄, with angles of 92, 112 and 126°]", "Cr": "4 As at 2.52 Å [CrAs₄ tetrahedron, angles 98 to 116°]", "As": "2 Cr at 2.52 Å (82° apart), 2 Na at 2.97 Å and 5 Cs at 3.61 to 3.89 Å"}, "shortest_distances_of_other_pairs_Å": {"Na–Na": 3.3, "Cr–Cr": 3.3, "Na–Cr": 3.4}, "lowest_mixture_of_other_formulas": [{"formula": "Cs5As4", "space_group": "C2/m", "share_of_atoms": 0.6, "formation_energy_eV_per_atom": -0.624, "structure_is_by_analogy": true}, {"formula": "Na3As", "space_group": "P6_3/mmc", "share_of_atoms": 0.2, "formation_energy_eV_per_atom": -0.544, "structure_is_from": "the Materials Project"}, {"formula": "Cr", "share_of_atoms": 0.15}, {"formula": "NaCrAs", "space_group": "P4/nmm", "share_of_atoms": 0.05, "formation_energy_eV_per_atom": -0.428, "structure_is_from": "our own calculations"}], "energy_above_that_mixture_meV_per_atom": -35}, "structure": {"cell": {"a": 6.806, "b": 16.248, "c": 6.603}, "sites": [["Cs", "8j", 0.2166, 0.178, 0], ["Na", "4a", 0, 0, 0.25], ["Cr", "4b", 0.5, 0, 0.25], ["As", "8j", 0.1966, 0.4172, 0]], "relaxed_in": "r²SCAN+rVV10", "before_relaxation": {"source": "a calculated one, made by putting other elements into a structure from the Materials Project or the Crystallography Open Database and relaxing it with the learned potential PET-OMat", "space_group": "Ibam", "cell": {"a": 7.001, "b": 16.768, "c": 6.597}, "sites": [["Cs", "8j", 0.2294, 0.1729, 0], ["Na", "4a", 0, 0, 0.25], ["Cr", "4b", 0.5, 0, 0.25], ["As", "8j", 0.1945, 0.4205, 0]]}}, "notes_on_the_results": {"notes": ["Through its 4 As, Na shares edges with 2 Na and 2 Cr, and corners with 4 Cr. Through its 4 As, Cr shares edges with 2 Na and 2 Cr, and corners with 4 Na. That count leaves out Cs.", "The formation energy is relative to bcc Cs, bcc Na, antiferromagnetic bcc Cr and grey As.", "The magnetic order is undecided, since the lowest states are too close to rank with confidence.", "Its electrons could fill whole bands, but these overlap the next by at least 0.76 eV."], "on_the_method": {"known_error": "On compounds with a large volume per atom in our tests, it missed measured formation enthalpies by 0.06 eV per atom and volumes by 1.7% on average. Its competing phases and elements may have used any of our builds. Put on one zero, their energies agreed within 0.13 meV per atom in nine of ten, but about one magnetic run in fifty ended in another state."}}, "run_times": {"relaxation_and_ground_state": ["r²SCAN+rVV10 single point (12 atoms, 32 k-points, spin-polarised): 14 s on 4 vCPUs (AMD EPYC).", "r²SCAN+rVV10 single point, 15 runs (spin-polarised): from 7 s (12 atoms, 144 k-points, light settings) to 53 s (24 atoms, 60 k-points) on 16 vCPUs, summing to 5.8 min.", "r²SCAN+rVV10 relaxation, 2 runs (spin-polarised, 6 steps): 19 s (24 atoms, 3×3×3 k-mesh) and 25 s (12 atoms, 120 k-points) on 16 vCPUs.", "r²SCAN+rVV10 single point with band energies, 2 runs (12 atoms, 256 k-points, spin-polarised): 14 s (bands at 18 k-points) and 50 s (bands at 110 k-points) on 16 vCPUs (AMD EPYC).", "Together these used 2.1 vCPU-hours."]}}